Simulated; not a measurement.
{"formula": "LaMg2Sn", "space_group": "P4/mmm", "property": "optical response and colour of a metal", "method": {"name": "r²SCAN", "program": "dft", "known_error": "In our tests on 21 metals, its reflectance near 633 nm missed the measured one by 4 percentage points in the median, but by 19 to 28 in copper, TiN and AuAl₂, and in an earlier test by 38 in VN."}, "notes": ["The spectrum is that of independent particles, without local fields or spin–orbit coupling. The free electrons' damping isn't calculated, but taken as 0.1 eV. The transitions between bands are smeared by 0.1 eV, and their lifetimes, which would smooth peaks and dips, are left out.", "A reflectance is a flat surface's at normal incidence, and the colour is that of its mirror reflection in daylight. They and ε are means over polarisations. The film is free-standing and has that mean ε, and the sunlight is AM1.5G. The sphere is far smaller than the wavelength, and a value for a range is a mean over photon energy.", "r²SCAN misplaces the f levels of La, so the transitions from or to them are unreliable.", "The lowest plasmon is taken as the first energy at which ε₁ rises through zero with an ε₂ under 2, or under 5 if that zero is sharp. The strongest peak of energy loss can lie far higher. Over 8 eV ε₁ often grazes zero, so the plasmon can be many eV wide, and another zero could have counted. Its energy hasn't been tested against measurement."], "values": {"unscreened_plasma_energy_of_free_electrons_eV": 4.4, "polarisation_of_plasmon_and_onset": "none, as they are those of the mean ε", "lowest_plasmon_eV": 12.21, "interband_onset_eV": null, "reflectance_percent": {"450 nm": 54, "550 nm": 61, "633 nm": 62, "650 nm": 61}, "permittivity_at_633_nm": {"ε1": -5.6, "ε2": 27}, "interband_ε2": {"0.5 eV": 24, "0.75 eV": 27, "1 eV": 25, "1.25 eV": 21, "1.5 eV": 20, "2 eV": 25, "3 eV": 10, "5 eV": 8.2}, "plasmonic_quality_−ε1/ε2_at_633_nm": 0.21, "colour_CIELAB": {"L*": 83, "a*": -3, "b*": 6, "C*": 7}, "sunlight_absorbed_by_an_opaque_piece_percent": 41, "daylight_through_a_10_nm_film_percent": 22, "width_of_hyperbolic_range_eV": 0.0, "absorption_of_a_small_sphere_in_water_um2_per_um3": {"400 to 700 nm": 19, "700 to 1350 nm": 5.5}, "mean_interband_ε2_from_800_to_2500_nm": 23}, "structure": {"cell": {"a": 4.673, "c": 4.92}, "sites": [["La", "1a", 0, 0, 0], ["Mg", "2e", 0, 0.5, 0.5], ["Sn", "1c", 0.5, 0.5, 0]], "relaxed_in": "r²SCAN", "starting_structure": "a calculated one from the Alexandria database"}, "ground_state": {"method": "r²SCAN", "program": "dft", "energy_above_hull_meV_per_atom": 91, "magnetic_order": "none"}, "notes_on_the_results": {"notes": ["The mean ε₁ first rises through zero at 1.26 eV, but with an ε₂ of 21 that is too damped to count as a plasmon. The lowest zero that is sharp, or has little loss, is the plasmon at 12.21 eV.", "Up to 8 eV, the mean ε₂ of the transitions between bands has local peaks of 29 at 1.8 eV and 8.9 at 4.7 eV. It is already over 1 at 0.3 eV, the lowest energy that is looked at, so no onset is given. A clear window, in which it stays under 1 just above the plasmon, is looked for only where the plasmon lies under 5 eV.", "At 633 nm, depending on the polarisation, it reflects 60% across c and 66% along c, a contrast of 6 points.", "Between 0.5 and 5 eV, a small sphere of it in water absorbs with its most prominent peak at 3.52 eV, where its cross-section for each volume is 55 μm² per μm³ and ε is −1.7 + 5.8i for the polarisation that absorbs most. By 5 eV that cross-section has risen further, to 67. The sphere's plasmon needs ε₁ near −3.5 and a small ε₂.", "From 0.95 eV to 1.89 eV, ε₁ is negative for one polarisation and positive for another, and that is the widest of several such stretches. But to count as hyperbolic it has to be larger in size than ε₂ in both, and no such range is 0.05 eV wide. Within that stretch it comes nearest at 1.08 eV, where ε is −6.5 + 29i across c and 4.0 + 16i along c."]}, "run_times": {"this_property": ["r²SCAN single point with independent-particle optics (4 atoms, 588 k-points, 294-point k-mesh for the optics, 67 bands, k·p interpolation between the k-points): 33 s on 4 vCPUs (AMD EPYC)."]}}